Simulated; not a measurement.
{"formula": "ZnAlPS", "space_group": "R3m", "property": "band gap under pressure", "method": {"name": "r²SCAN, from cells of slightly less and more volume with the shape and atoms relaxed, at 0 K", "program": "dft", "known_error": "In our tests of r²SCAN on nine mostly stiff crystals without moments, the gap's dE/d ln V was on average 1.0 eV from the measured one and its dE/dP 7 meV per GPa, though a soft crystal's error per GPa can be many times that."}, "notes": ["The remaining notes are on the crystal's structure and ground state.", "The gap in r²SCAN is typically 20 to 30% too narrow, by our tests."], "caution": "Some of these results are doubtful; see the notes after them.", "values": {"gap_slope_with_pressure_meV_per_GPa": null, "gap_slope_with_log_volume_eV": null, "least_direct_gap_slope_with_log_volume_eV": -3.61, "hydrostatic_bulk_modulus_GPa": 83.1}, "structure": {"cell": {"a": 3.847, "c": 18.768}, "sites": [["Zn", "3a", 0, 0, 0], ["Al", "3a", 0, 0, 0.4977], ["P", "3a", 0, 0, 0.1243], ["S", "3a", 0, 0, 0.6207]], "relaxed_in": "r²SCAN", "starting_structure": "a calculated one, made by putting other elements into a structure from the Materials Project or the Crystallography Open Database and relaxing it with the learned potential PET-OMat"}, "ground_state": {"method": "r²SCAN", "program": "dft", "energy_above_hull_meV_per_atom": 0, "band_gap_eV": 2.56, "magnetic_order": "none"}, "notes_on_the_results": {"notes": ["With 2% less and more volume (steps of 0.02 in ln V), and the shape and atoms relaxed, the pressure changes by +1.73 and −1.59 GPa, which is a bulk modulus of 83.1 GPa. Each 1% of volume changes a by 0.34% and c by 0.32%.", "The r²SCAN gap changes by −41 meV when squeezed and by −34 meV when stretched. Those make no single slope, as the bottom of the conduction bands moves to another k-point when stretched. The squeezed side alone gives a dE/d ln V of 2.06 eV and the stretched side −1.72, and neither counts as a result.", "The least direct gap changes by +71 meV when squeezed and by −73 meV when stretched, so its dE/d ln V is −3.61 eV and its dE/dP is 43.4 meV per GPa."]}, "run_times": {"this_property": ["r²SCAN relaxation in a fixed cell, 5 runs (4 atoms, 500 k-points): from 9 s (4 steps) to 28 s (6 steps) on 4 vCPUs, summing to 74 s.", "r²SCAN single point with band energies, 3 runs (4 atoms, 108 k-points, bands at 35 k-points): 2 s each on 4 vCPUs (AMD EPYC), summing to 6 s.", "Together these used 5.3 vCPU-minutes."]}}